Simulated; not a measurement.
{"formula": "IrAuSn2", "space_group": "P-3m1", "property": "electron–phonon coupling and superconductivity", "method": {"name": "Harmonic phonons and their coupling to the electrons by linear response in PBEsol, with spin–orbit coupling, and then the isotropic Eliashberg equations, with an assumed μ* of 0.13, the conventional value (arXiv:cond-mat/9604124), which we take at the phonons' root mean square energy", "program": "dft", "known_error": "In our tests on 11 heavy superconductors it gave 0.4 to 3.4 times the measured transition temperatures, and typically 0.8 times."}, "notes": ["The mesh of phonons stands for a supercell 13 Å wide. The electrons' smearing of 0.4 eV, with which the phonons were calculated, can hide a weak charge-density wave. For the sums over the Fermi surface, the phonons and their coupling were interpolated onto a much denser mesh.", "Our own script gets the gap at 0 K, which is Δ and not 2Δ, from the isotropic transition by Mitrović's fit, the coherence length from that gap, and the penetration depth from λ and the plasma energy, as means over directions for a crystal without defects.", "It's in PBEsol since we don't run r²SCAN's linear response with spin–orbit coupling."], "caution": "Some of these results are doubtful; see the notes after them.", "structure": {"cell": {"a": 4.194, "c": 5.506}, "sites": [["Ir", "1a", 0, 0, 0], ["Au", "1b", 0, 0, 0.5], ["Sn", "2d", "1/3", "2/3", 0.2186]], "relaxed_in": "r²SCAN", "starting_structure": "a calculated one from the Open Quantum Materials Database"}, "values": {"electron_phonon_coupling_lambda": 0.47, "lambda_by_the_element_that_moves": {"Ir": 0.13, "Au": 0.16, "Sn": 0.19}, "three_lowest_branches_share_of_lambda_percent": 52, "most_strongly_coupled_share_of_the_zone_that_gives_half_of_lambda_percent": 45, "superconducting_temperature_K": 0.5, "superconducting_temperature_at_other_mu_star_K": {"0.10": 0.91, "0.16": 0.24}, "superconducting_temperature_anisotropic_K": 0.54, "superconducting_temperature_by_mcmillans_formula_K": 0.58, "superconducting_temperature_by_allen_and_dynes_formula_K": 0.59, "superconducting_gap_meV": 0.076, "london_penetration_depth_nm": 39, "coherence_length_nm": 1600, "sommerfeld_coefficient_with_phonon_enhancement_mJ_per_K2_per_mol_of_formula_units": 5.7, "states_of_both_spins_at_fermi_level_per_eV_per_atom": 0.41, "plasma_energy_eV": 6.2, "root_mean_square_fermi_speed_1e6_m_per_s": 0.85, "coupling_weighted_logarithmic_mean_phonon_energy_meV": 9.0, "coupling_weighted_root_mean_square_phonon_energy_meV": 11, "lambda_times_mean_square_phonon_energy_meV2": 61, "phonon_energy_below_which_half_of_lambda_lies_meV": 7.9, "highest_phonon_energy_meV": 24}, "ground_state": {"method": "r²SCAN", "program": "dft", "energy_above_hull_meV_per_atom": 4, "magnetic_order": "none"}, "notes_on_the_results": {"notes": ["The values aren't for the structure given, but for the one to which it relaxes again in PBEsol without spin–orbit coupling, where its volume is 1.6% smaller.", "The anisotropic transition temperature is from equations that let the gap vary over the Fermi surface, and follow the density of states away from the Fermi level. At a quarter of that temperature, the middle 90% of the states at the Fermi level have gaps of 0.063 to 0.102 meV, a spread of 48% of their mean. With a transition under 1 K, that spread is unsure, and isn't among the values.", "With an eighth of the points on the mesh for the Fermi surface, λ comes out within 1%, and the transition within 0.1 K. The full mesh's density of states is within 3% of the converged one. The phonons' own mesh wasn't refined. At q = (0.5, 0, 0) and q = (0.5, 0, 0.5) in the reciprocal axes of the cell that is given, where a distortion would double the primitive cell, the phonons are merely interpolated, so an instability there could be missed."]}, "run_times": {"this_property": ["PBEsol single point (4 atoms, 144 k-points): 2 s on 4 vCPUs (Intel Xeon).", "PBEsol relaxation (4 atoms, 525 k-points, 5 steps): 10 s on 4 vCPUs (Intel Xeon).", "PBEsol relaxation (4 atoms, 2,916 k-points, 6 steps): 12 s on 16 vCPUs (Intel Xeon).", "PBEsol+SOC DFPT electron–phonon coupling with its ground state, Boltzmann resistivity and Eliashberg equations (4 atoms, 486 k-points, 18-point q-mesh, 9,216-point fine k- and q-mesh): 70 min on 60 vCPUs (Intel Xeon).", "Together these used 71 vCPU-hours."]}}